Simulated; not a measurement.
{"title": "Hydrogen abstraction by a radical, on α-cristobalite SiO₂(101) with 4.9 single silanols per nm²: first HfCp(NMe₂)₃ binds at O–H and loses NMe₂ as HNMe₂; and in this step the radical OH takes a hydrogen from the grafted group's NMe₂", "sort": "hydrogen abstraction by a radical", "process": "Steps of this sort occur in a plasma's half-cycle of atomic layer deposition. These molecules and this surface are one of many combinations that were calculated for comparison, and need not be a working process.", "equation": "O–Hf(C₅H₅)(NMe₂)₂* + OH → O–Hf(C₅H₅)(NMe₂)(NMeCH₂)* + H₂O", "notation": "A star marks what is bound to the surface. The atoms before a grafted atom count the surface's hydrogens that its ligands have taken, and it may be bonded to more. Cp is cyclopentadienyl and NMe₂ is dimethylamido.", "surface": "α-cristobalite SiO₂(101) with 4.9 single silanols per nm², carrying the product of O–H* + HfCp(NMe₂)₃ → O–Hf(C₅H₅)(NMe₂)₂* + HNMe₂. Its Hf atom is bonded to one O of the face's own", "molecules": ["HfCp(NMe₂)₃, (cyclopentadienyl)tris(dimethylamido)hafnium", "OH, hydroxyl radical"], "series": [{"series": "on α-cristobalite SiO₂(101) with 4.9 single silanols per nm²: first M(C₅H₅)(NMe₂)₃ binds at O–H and loses NMe₂ as HNMe₂; and in this step the radical OH takes a hydrogen from the grafted group's NMe₂", "what_changes": "the central atom M", "here": "Hf"}, {"series": "on α-cristobalite SiO₂(101) with 4.9 single silanols per nm²: first a precursor of Hf binds at O–H and loses NMe₂ as HNMe₂; and in this step the radical OH takes a hydrogen from the grafted group's NMe₂", "what_changes": "the rest of the precursor", "here": "HfCp(NMe₂)₃"}, {"series": "on α-cristobalite SiO₂(101) with 4.9 single silanols per nm²: first HfCp(NMe₂)₃ binds at O–H and loses NMe₂ as HNMe₂; and in this step the radical R takes a hydrogen from the grafted group's NMe₂", "what_changes": "the radical R", "here": "OH"}], "method": {"slab": "The slab was cut from the bulk crystal, with two sheets of tetrahedra. Its lowest layers are held at the bulk's places, and their cut bonds are capped with H. Its top was annealed with the learned potential PET-MAD-S 1.6, and r²SCAN+rVV10 then chose among several forms. The cell has r²SCAN+rVV10's own lattice constants. For this record DFT relaxed all but the 40 held atoms of the slab's 140 (HfSi₃₂C₉H₃₂N₂O₆₄), in a periodic cell of 12.86 by 12.86 Å at 99° (1.63 nm²) that is 27.5 Å high.", "dft": "Plane-wave PAW DFT in our DFT code, with a cutoff of 540 eV (around which the plane waves fade out), the Γ point alone, Gaussian smearing of 0.01 eV and a dipole correction. Each gas is one molecule in a box, at the same cutoff. Structures were converged on r²SCAN+rVV10's own forces, to 0.03 eV/Å unless a doubt says otherwise, by our optimiser, in which a learned potential only chooses the next point. Each energy is then a single point with a search for lower electronic states, magnetic ones included. The values in HSE06-D3(BJ), rev-vdW-DF2, RPBE and ωB97M-V are such single points on r²SCAN+rVV10's structures, and not those methods' own minima or saddles. RPBE has no dispersion term, so can put a state that dispersion binds, as it does a large adsorbed molecule, far too high. The values on a finer k-mesh are single points on the same structures. VASP 6.6.1 repeated r²SCAN+rVV10's single points, with its own PAW datasets and a cutoff of 600 eV.", "search": "The radical was set down by rule at the 2 most open sites, and the path was sought in DFT from there. A wider search, with a learned potential, gave no path that DFT followed without other bonds changing. Another path, or another reaction altogether, may exist.", "zero_point_terms": "They are harmonic, from the vibrations of 8 atoms at and around the reacting bonds, with all the others held. Each is for r²SCAN+rVV10's own states, and needn't suit a method whose value is between others.", "warnings": "The optimiser's points go through the program's interface for dynamics, which can warn of a trajectory's energy whenever the search jumps to an unrelated structure. A real change of electronic state at a given structure shows against its single point, and is then listed as a doubt."}, "known_errors": ["This sort of step hasn't been checked against measurements. Where 17 of our saddles' energies from the gas were set against experiments, mostly for small molecules on silicon and metals, r²SCAN+rVV10 was off by 0.38 eV on average (70% of their mean size), and too low in 16. On the same structures the error was 0.30 eV (55%) in rev-vdW-DF2, 0.28 eV (51%) in RPBE.", "On our structures, mostly of non-metals, VASP's single points repeated 133 of r²SCAN+rVV10's barriers to 0.008 eV on average (1% of their mean size), and 159 reaction energies to 0.012 eV (1%). A finer k-mesh moved such values by under 0.01 eV on average (under 1%), and by 0.17 eV at most.", "Energies are electronic ones, extrapolated to no smearing, with no zero-point, thermal or entropy terms and no spin–orbit coupling. They hold for this slab and coverage, and the slab's size wasn't varied for this case."], "reacting_bonds": {"where_the_product's_search_began": "from a CH₃ bonded to one Hf and one N", "bonds_to_form": ["O141–H139"], "bonds_to_break": ["C134–H139"]}, "outcome": "No path for this step was found, so the barrier is unknown. One search ended thus: “It reacted in another way first.” The surface after the step is the product that the potential put first, relaxed by DFT. The lowest product found is another.", "values": [{"quantity": "barrier", "definition": "No path was found.", "eV": null}, {"quantity": "reaction energy", "definition": "The energy of the products apart less that of the reactants apart. It's negative where the step releases energy.", "eV": {"r²SCAN+rVV10": -1.24, "HSE06-D3(BJ)": -1.19, "rev-vdW-DF2": -1.4, "RPBE": -1.33, "ωB97M-V": -1.17, "r²SCAN+rVV10 on a finer k-mesh": -1.24, "r²SCAN+rVV10 in VASP": -1.24}, "agreement": "The slab's 4 methods with dispersion agree on the sign, and span 0.23 eV, or 19% of r²SCAN+rVV10's value. RPBE, without dispersion, has the same sign as r²SCAN+rVV10.", "zero_point_term_to_add_eV": {"r²SCAN+rVV10": -0.03}}, {"quantity": "reaction energy to the lowest product found", "definition": "The same equation's energy, to the lowest product of a separate search over sites and conformers, which a learned potential proposed and DFT relaxed. No path to that product was calculated. This case's series take this value. Its route or site, before it relaxed: from a CH₃ bonded to one N. In it C132 is bonded to H137, H135 and N133.", "eV": {"r²SCAN+rVV10": -1.3, "HSE06-D3(BJ)": -1.24, "rev-vdW-DF2": -1.46, "RPBE": -1.38, "ωB97M-V": -1.2, "r²SCAN+rVV10 on a finer k-mesh": -1.3, "r²SCAN+rVV10 in VASP": -1.29}, "agreement": "The slab's 4 methods with dispersion agree on the sign, and span 0.26 eV, or 20% of r²SCAN+rVV10's value. RPBE, without dispersion, has the same sign as r²SCAN+rVV10."}], "states": {"about": "All of these are r²SCAN+rVV10's, unless a key names another method. An atom's number is its place in the cell, and a bonded neighbour is any atom within about 1.3 times the sum of the covalent radii, which at a saddle can be a mere contact. Stiff vibrations are the harmonic ones above 1300 cm⁻¹, of the atoms around the reacting bonds alone. Atoms' moments are Hirshfeld's. A slab's gap and edges are those of the whole thin slab at its k-points, surface states and underside included, so they aren't the material's own. Where a molecule has no bound empty level, its LUMO is a state of its box. The dipole is the whole cell's, and is positive where its positive end is on top.", "in_order": [{"state": "the surface before the step", "is": "a minimum", "lengths_Å": {"C134–H139": 1.1}, "stiff_vibrations_per_cm": [1449, 1456, 1517, 2952, 3015, 3040], "bonded_neighbours_Å": {"C134": "H140 1.10, H138 1.10, H139 1.10, N133 1.46, Hf112 2.80", "H139": "C134 1.10"}, "bader_charges_e": {"C134": 0.35, "H139": 0.0}, "gap_eV": {"r²SCAN+rVV10": 4.27, "HSE06-D3(BJ)": 5.05}, "band_edges_from_the_vacuum_eV": {"r²SCAN+rVV10": {"highest_filled": -5.33, "lowest_empty": -1.06}, "HSE06-D3(BJ)": {"highest_filled": -5.92, "lowest_empty": -0.87}}, "dipole_e_Å": 0.47}, {"state": "the arriving gas", "is": "a molecule of HO", "stiff_vibrations_per_cm": [3717], "bonded_neighbours_Å": {"O141": "H142 0.97"}, "bader_charges_e": {"O141": -0.56}, "moments_muB": {"molecule": 1.0, "O141": 0.96}, "homo_lumo_gap_eV": {"r²SCAN+rVV10": 2.34, "HSE06-D3(BJ)": 4.1}}, {"state": "the surface after the step", "is": "a minimum", "stiff_vibrations_per_cm": [1489, 3108, 3223], "bonded_neighbours_Å": {"C134": "H138 1.08, H140 1.08, N133 1.37, Hf112 2.76"}, "bader_charges_e": {"C134": 0.36}, "moments_muB": {"cell": 1.0, "C134": 0.51, "Hf112": 0.15, "N133": 0.14}, "gap_eV": {"r²SCAN+rVV10": 1.6, "HSE06-D3(BJ)": 2.3}, "band_edges_from_the_vacuum_eV": {"r²SCAN+rVV10": {"highest_filled": -3.54, "lowest_empty": -1.94}, "HSE06-D3(BJ)": {"highest_filled": -3.9, "lowest_empty": -1.6}}, "dipole_e_Å": 0.46}, {"state": "the leaving gas", "is": "a molecule of H₂O", "lengths_Å": {"O141–H139": 0.96}, "stiff_vibrations_per_cm": [1642, 3811, 3913], "bonded_neighbours_Å": {"H139": "O141 0.96", "O141": "H139 0.96, H142 0.96"}, "bader_charges_e": {"H139": 0.57, "O141": -1.14}, "homo_lumo_gap_eV": {"r²SCAN+rVV10": 7.22, "HSE06-D3(BJ)": 7.97}}]}, "structures": {"about": "Positions in Å of the reacting groups and the atoms that hold them, with the vacuum along +z. The slab is periodic in its plane, so two bonded atoms may be printed a cell apart. The minima and saddles are r²SCAN+rVV10's.", "the surface before the step": "Hf112 1.25 11.33 15.88; N133 -0.69 11.17 16.37; C134 -1.40 12.15 15.57; H138 -0.71 12.71 14.92; H139 -1.92 12.90 16.19; H140 -2.14 11.68 14.91", "the surface after the step": "Hf112 1.22 11.30 15.84; N133 -0.78 11.13 16.28; C134 -1.40 12.13 15.59; H138 -0.85 13.02 15.35; H140 -2.37 11.97 15.13"}, "run_times": ["search for the lowest product with the learned potential PET-MAD and D3(BJ), 2 runs (142 to 150 atoms): 647 to 774 s each on 16 vCPUs (AMD EPYC, Intel Xeon).", "first guesses at the step's saddles with the learned potential PET-MAD and D3(BJ) (150 atoms): 430 s on 16 vCPUs (Intel Xeon).", "relaxations with a learned potential, and not DFT (140 atoms): 47 s on one shared H100.", "checks of the proposed structures with the learned potential PET-MAD and D3(BJ) (150 atoms): 74 s on 8 vCPUs (AMD EPYC).", "r²SCAN+rVV10 relaxation in our DFT code, with the learned potential PET-MAD choosing the steps, 15 runs (112 to 142 atoms): 32 to 824 s each on 16 vCPUs (AMD EPYC, AMD EPYC 9755).", "r²SCAN+rVV10 single point in our DFT code, with a search for lower electronic states, 21 runs (112 to 142 atoms): 43 to 374 s each on 16 vCPUs (AMD EPYC, Intel Xeon, Intel Xeon Platinum 8488C).", "r²SCAN+rVV10 relaxation of a molecule in our DFT code, with the learned potential PET-MAD choosing the steps (38 atoms): 103 s on 16 vCPUs (AMD EPYC).", "r²SCAN+rVV10 single point of a molecule in our DFT code, with a search for lower electronic states (38 atoms): 48 s on 16 vCPUs (AMD EPYC).", "r²SCAN+rVV10 relaxation of a molecule in our DFT code, with the learned potential PET-MAD choosing the steps, 3 runs (2 to 3 atoms): 20 to 30 s each on 8 vCPUs (AMD EPYC, AMD EPYC 9755).", "r²SCAN+rVV10 single point of a molecule in our DFT code, with a search for lower electronic states, 6 runs (2 to 3 atoms): 18 to 49 s each on 8 vCPUs (AMD EPYC, AMD EPYC 9755, Intel Xeon).", "r²SCAN+rVV10 search for saddles and their ends in our DFT code, with the learned potential PET-MAD choosing the steps, 2 runs (142 atoms): 4,411 to 5,663 s each on 16 vCPUs (AMD EPYC).", "rev-vdW-DF2 single point in our DFT code, with a search for lower electronic states, 3 runs (139 to 140 atoms): 69 to 92 s each on 16 vCPUs (AMD EPYC).", "RPBE single point in our DFT code, with a search for lower electronic states, 3 runs (139 to 140 atoms): 44 to 66 s each on 16 vCPUs (AMD EPYC).", "HSE06-D3(BJ) single point in our DFT code, with a search for lower electronic states, 3 runs (139 to 140 atoms): 13 to 14 s each on one H200.", "ωB97M-V single point in our DFT code, with a search for lower electronic states, 3 runs (139 to 140 atoms): 30 to 49 s each on one H200.", "rev-vdW-DF2 single point of a molecule in our DFT code, with a search for lower electronic states, 3 runs (2 to 3 atoms): 17 to 25 s each on 8 vCPUs (AMD EPYC, AMD EPYC 9755, Intel Xeon).", "RPBE single point of a molecule in our DFT code, with a search for lower electronic states, 3 runs (2 to 3 atoms): 9 to 11 s each on 8 vCPUs (AMD EPYC, AMD EPYC 9755, Intel Xeon).", "HSE06-D3(BJ) single point of a molecule in our DFT code, with a search for lower electronic states, 3 runs (2 to 3 atoms): 11 to 27 s each on 8 vCPUs (AMD EPYC, AMD EPYC 9755, Intel Xeon).", "ωB97M-V single point of a molecule in our DFT code, with a search for lower electronic states, 3 runs (2 to 3 atoms): 33 to 100 s each on 8 vCPUs (AMD EPYC, AMD EPYC 9755, Intel Xeon).", "r²SCAN+rVV10 force constants by finite differences in our DFT code, 6 runs (139 to 142 atoms): 496 to 1,301 s each on 16 vCPUs (AMD EPYC, Intel Xeon).", "r²SCAN+rVV10 force constants by finite differences in our DFT code, 3 runs (2 to 3 atoms): 64 to 74 s each on 8 vCPUs (AMD EPYC, AMD EPYC 9755, Intel Xeon).", "search for the step's paths with the learned potential PET-MAD and D3(BJ) (142 atoms): 7,219 s on 16 vCPUs (AMD EPYC).", "rev-vdW-DF2 single points on 4 structures in our DFT code, with a search for lower electronic states (142 atoms): 342 s on 16 vCPUs (AMD EPYC).", "RPBE single points on 4 structures in our DFT code, with a search for lower electronic states (142 atoms): 318 s on 16 vCPUs (AMD EPYC).", "HSE06-D3(BJ) single points on 4 structures in our DFT code, with a search for lower electronic states (142 atoms): 1,512 s on 16 vCPUs (Intel Xeon 6975P-C).", "ωB97M-V single points on 4 structures in our DFT code, with a search for lower electronic states (142 atoms): 9,840 s on 16 vCPUs (AMD EPYC 9755).", "r²SCAN+rVV10 single points on 4 structures in our DFT code, with a search for lower electronic states (142 atoms): 2,113 s on 16 vCPUs (Intel Xeon)."]}